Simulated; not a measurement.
{"formula": "Cs2CaCdBi2", "space_group": "P-4m2", "property": "refractive index and optical absorption", "method": {"name": "r²SCAN+rVV10 by independent particles, moved to HSE06's gap, without excitons, local fields, phonons or spin–orbit coupling", "program": "dft", "known_error": "In our test on PbTe, whose gap spin–orbit coupling nearly closes, this method falsely made it a solar cell of 28% efficiency."}, "notes": ["If p, d or f levels of Bi form a band edge, spin–orbit coupling mixes them, which can shrink the spread between polarisations.", "The onsets share the error of HSE06's gap. In our tests on 56 compounds of Tl, Pb or Bi, HSE06 without spin–orbit coupling missed the measured gap by 0.5 eV on average, and was usually too wide.", "The remaining notes are on the crystal's structure and ground state.", "The ground state's two gaps alone don't show whether spin–orbit coupling has inverted the bands.", "Without spin–orbit coupling, the gap in r²SCAN+rVV10 of a compound of Pb, Bi or Po can be far wider than the real one, as it is in PbTe and Bi₂Te₃.", "With spin–orbit coupling a gap in r²SCAN+rVV10 is usually too narrow, unless the bands are inverted, so it needn't be nearer the real one than the gap without."], "caution": "Some of these results are doubtful; see the notes after them.", "structure": {"cell": {"a": 5.168, "c": 9.056}, "sites": [["Cs", "2g", 0, 0.5, 0.3563], ["Ca", "1a", 0, 0, 0], ["Cd", "1b", 0.5, 0.5, 0], ["Bi", "2g", 0, 0.5, 0.8044]], "relaxed_in": "r²SCAN+rVV10", "starting_structure": "a calculated one from the Open Quantum Materials Database"}, "values": {"refractive_index_at_long_wavelengths": 3.03, "electronic_permittivity": 9.2, "refractive_index_at_589_nm": 3.71, "refractive_index_at_589_nm_by_polarisation": {"across c": 3.73, "along c": 3.68}, "birefringence_at_long_wavelengths": 0.181, "birefringence_at_589_nm": 0.056, "abbe_number": null, "onset_of_direct_absorption_at_1_per_μm_eV": 0.91, "onset_above_band_gap_eV": 0.14, "onset_of_direct_absorption_at_10_per_μm_eV": 1.97, "direct_absorption_at_589_nm_per_μm": 25, "efficiency_of_an_ideal_solar_cell_0.5_μm_thick_by_direct_absorption_percent": 22.1}, "ground_state": {"method": "r²SCAN+rVV10", "program": "dft", "energy_above_hull_meV_per_atom": 0, "magnetic_order": "none"}, "notes_on_the_results": {"notes": ["Spin–orbit coupling takes much of HSE06's gap, so this spectrum, which lacks it, may be far from the real one.", "Every transition is moved up by 0.17 eV, which makes the least direct gap 0.86 eV, as in HSE06. The band gap in HSE06 is 0.77 eV, and without phonons nothing is absorbed between the two.", "The transition across r²SCAN+rVV10's least direct gap, at Γ, is allowed: its Kane energy 2|p|²/m is 4.09 eV, as a mean over polarisations (6.1 across c and 0.00 along c). That is summed over the 2 transitions within about 0.03 eV of the lowest.", "Some polarisation reaches 1 per μm at 0.89 eV, and at 1.28 eV all of them do, a spread of 0.40 eV. By axis, it is first reached at 0.89 eV across c and 1.28 eV along c.", "Up to 8 eV, the mean ε₂, smoothed by 0.1 eV, has peaks of 10 at 2.5 eV and 15 at 3.5 eV.", "Light of 589 nm lies above the direct gap, so the index there is the real part of a complex one, which we haven't tested and which can change fast with the wavelength. The mean index doesn't rise from 656 nm to 486, where it is 3.66 and 3.32, so it has no Abbe number.", "Sunlight (AM1.5G) offers 56.7 mA/cm² above the band gap of 0.77 eV, of which a film 500 nm thick on a mirror, with no reflection at its front, absorbs 49.9 by direct transitions. With only the radiative loss of a perfect absorber with that gap, a film's efficiency would be 22.1%.", "Spin–orbit coupling, which is left out, narrows the least direct gap by 0.50 eV, and may move the onsets by as much. A solar cell's efficiency could be far from this one.", "Spin–orbit coupling may invert these bands, which would make this spectrum's edge false."]}, "run_times": {"this_property": ["HSE06 single point (6 atoms, 64 k-points): 9 s on 16 vCPUs (AMD EPYC).", "r²SCAN+rVV10 single point with independent-particle optics (6 atoms, 128 k-points, 85 bands, k·p interpolation between the k-points): 66 s on 4 vCPUs (Intel Xeon).", "r²SCAN+rVV10 single point with independent-particle optics (6 atoms, 128 k-points, 1 k-point for the optics, 17 empty bands): 35 s on 4 vCPUs (Intel Xeon).", "Together these used 9.1 vCPU-minutes."]}}